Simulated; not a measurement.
{"material": "P4/nmm HfSiS(001) on I4/mmm TiAl₃(001)", "family": "joints between two conductors", "design": {"substrate": "TiAl3", "film": "HfSiS", "fit": 1}, "method": "One abrupt interface between two stoichiometric slabs in vacuum, at 0 K, with the film strained to the substrate. Indices are on the axes of each space group's standard setting. Each crystal was relaxed beforehand in r²SCAN+rVV10 in VASP. The learned potential PET-MAD ranked its faces and endings, and with D3 chose the arrangement, and but for magnetic metals and some other magnets set the film's thinning and inner displacements and each slab's far face, which DFT holds as they are. r²SCAN+rVV10 in our DFT code (PAW, 480 eV, dipole correction) relaxed up to 6 Å on each side of the interface, and the same atoms of each slab alone, for up to three pairs of endings. The values are those of the pair with the highest work of separation less the cost of its two cuts, which is the potential's less what the bare slabs gain in DFT.", "check_against_measurements": {"summary": "The works were compared with published values for 30 pairs. The 6 pairs of solid elements, whose values rest on estimated surface energies, were 0.27 J/m² off (root mean square), but the 24 of a metal on a carbide, nitride or boride, mostly measured as liquid drops and then raised by 28% (the median by which the solid metals' calculated surface energies exceed their liquids' measured surface tensions), were 1.3 J/m² too high on average, and their differences hardly beat predicting none (1.15 against 1.26 J/m²). The work functions of 41 faces, nearly all of elements, were 0.31 eV off, and 0.11 eV too low on average. Works between other compounds, and the distance, are unchecked. About a fifth of the library was added after this comparison: most of its magnets, ordered alloys and semimetals, every crystal of over 24 atoms, and those with Pr, Nd or a noble gas.", "properties": {"work of separation": {"bar": "missed, with an error in a change of 1.18 J/m², against a bar of 0.45 and 1.44 for predicting no change", "least_change_taken_as_resolved": "1.45 J/m²"}, "contact potential": {"bar": "missed, with an error in a change of 0.41 eV, against a bar of 0.30 and 0.82 for predicting no change", "least_change_taken_as_resolved": "0.45 eV"}}}, "warnings": ["Nothing tests how far the two crystals would react in time, or whether this interface could be grown. Other faces, endings or oxygen contents can give very different values."], "caution": "Some of these results are doubtful; see the notes after them.", "substrate": {"formula": "TiAl3", "space_group": "I4/mmm", "lattice_lengths_A": [3.816, 3.816, 8.548], "face": "(001)", "cells_in_the_ending": 1, "outer_planes_before_relaxing": "TiAl, Al₂ at 2.1 Å", "on_the_relaxed_bare_face": "each element's outermost atom lies at a depth of 0.0 Å for Al and 0.1 Å for Ti", "bare_work_function_eV": 4.36}, "film": {"formula": "HfSiS", "space_group": "P4/nmm", "lattice_lengths_A": [3.515, 3.515, 7.999], "face": "(001)", "cells_in_the_ending": 1, "outer_planes_before_relaxing": "S, Hf at 0.9 Å", "on_the_relaxed_bare_face": "each element's outermost atom lies at a depth of 0.0 Å for S, 1.0 Å for Hf and 3.2 Å for Si", "note": "The lattice lengths are the unstrained crystal's, and the bare levels the strained film's.", "bare_work_function_eV": 4.7}, "fit": "5 cells of HfSiS(001) on 4 of TiAl₃(001), with [2-10] along [100], in 58.2 Å² and 108 atoms; the film is strained by −2.9% and −2.9% in the plane and +3.3% along its normal", "values": {"work_of_separation_J_per_m2": 1.62, "shortest_distance_across_A": 2.33, "contact_potential_eV": 0.34}, "standard_errors": {}, "definitions": {"work_of_separation_J_per_m2": "The energy to part the interface into two relaxed slabs, with the film still strained.", "shortest_distance_across_A": "The shortest distance between an atom of the substrate and one of the film.", "contact_potential_eV": "The film's work function less the substrate's, on the bare faces that join."}, "search": ["the learned potential PET-MAD, with D3's dispersion, relaxed 32 placings of 2 pairs of endings, and has a work of separation of 1.63 J/m² for this one", "TiAl₃ ends, before relaxing and in one cell of its face, in TiAl, Al₂ at 2.1 Å", "HfSiS ends, before relaxing and in one cell of its face, in S, Hf at 0.9 Å"], "other_endings": ["in the same DFT with TiAl₃ ending in Al₂, TiAl at 2.1 Å, which ranks 0.84 J/m² behind: contact potential +0.48 eV and work of separation 0.76 J/m², with a bare work function of 4.22 eV for TiAl₃ and S–Al nearest across (its joined cell's furthest atom, of Al, moved 0.22 Å)"], "bonding": "shortest distance across 2.33 Å (S–Ti, the film's atom first); contacts within 1.17 times their covalent radii and 0.7 Å of both atoms' shortest: S–Ti 12.0 per nm² at 2.33–2.85 Å, S–Al 3.4 per nm² at 2.53 Å, Hf–Ti 1.7 per nm² at 3.12 Å", "structure": {"cell_A": [[7.631, 0.0, 0.0], [0.0, 7.631, 0.0], [0.0, 0.0, 40.32]], "symbols": "Al Al Ti Al Al Al Ti Al Al Al Ti Al Al Al Ti Al Al Al Ti Al Al Al Ti Al Al Al Ti Al Al Al Ti Al Al Al Ti Al Al Al Ti Al Al Al Ti Al Al Al Ti Al S Hf Si Si Hf S S Hf Si Si Hf S S Hf Si Si Hf S S Hf Si Si Hf S S Hf Si Si Hf S S Hf Si Si Hf S S Hf Si Si Hf S S Hf Si Si Hf S S Hf Si Si Hf S S Hf Si Si Hf S", "substrate_atoms": 48, "positions_from_the_learned_potential_A": [[1.91, 3.82, 6.58], [3.82, 1.91, 6.58], [3.82, 3.81, 8.62], [1.91, 1.91, 8.68], [3.82, 1.91, 10.76], [1.91, 3.82, 10.76], [1.9, 1.91, 12.89], [3.82, 3.82, 12.85], [1.9, 3.8, 14.96], [3.82, 1.9, 14.97], [0.12, 0.06, 17.19], [1.98, 1.97, 16.93], [1.91, 0.0, 6.58], [3.82, 5.72, 6.58], [3.82, 7.63, 8.62], [1.91, 5.72, 8.68], [3.82, 5.72, 10.76], [1.91, 0.0, 10.76], [1.9, 5.73, 12.89], [3.81, 7.63, 12.86], [1.9, 7.62, 15.02], [3.8, 5.73, 14.98], [7.54, 3.77, 17.26], [1.87, 5.62, 16.95], [5.72, 3.82, 6.58], [0.0, 1.91, 6.58], [0.0, 3.81, 8.62], [5.72, 1.91, 8.68], [7.63, 1.91, 10.76], [5.72, 3.82, 10.76], [5.73, 1.9, 12.9], [7.63, 3.81, 12.86], [5.73, 3.83, 14.99], [7.63, 1.91, 15.02], [3.73, 7.58, 17.25], [5.66, 1.9, 16.96], [5.72, 0.0, 6.58], [0.0, 5.72, 6.58], [0.0, 7.63, 8.62], [5.72, 5.72, 8.68], [7.63, 5.72, 10.76], [5.72, 0.0, 10.76], [5.73, 5.73, 12.9], [0.0, 0.0, 12.88], [5.72, 7.63, 15.02], [7.62, 5.72, 15.02], [3.84, 3.84, 17.05], [5.7, 5.77, 16.97], [2.81, 1.41, 33.74], [5.1, 0.65, 32.72], [4.34, 2.18, 30.59], [3.58, 7.52, 30.59], [2.82, 1.41, 28.45], [5.11, 0.65, 27.5], [2.82, 1.42, 25.47], [5.11, 0.65, 24.51], [4.35, 2.18, 22.37], [3.58, 7.52, 22.36], [2.82, 1.41, 20.24], [5.11, 0.63, 19.23], [4.34, 5.99, 33.74], [6.63, 5.23, 32.72], [5.87, 6.76, 30.59], [5.11, 4.46, 30.59], [4.35, 5.99, 28.45], [6.64, 5.23, 27.5], [4.35, 5.99, 25.47], [6.64, 5.23, 24.51], [5.87, 6.75, 22.37], [5.11, 4.47, 22.37], [4.35, 6.0, 20.21], [6.7, 5.22, 19.24], [7.39, 7.52, 33.74], [2.05, 6.76, 32.72], [1.29, 0.65, 30.59], [0.53, 5.99, 30.59], [7.4, 7.52, 28.45], [2.06, 6.76, 27.5], [7.4, 7.52, 25.47], [2.06, 6.76, 24.51], [1.29, 0.66, 22.37], [0.54, 6.0, 22.37], [7.39, 7.52, 20.27], [2.02, 6.82, 19.17], [1.29, 4.47, 33.74], [3.58, 3.7, 32.72], [2.82, 5.23, 30.59], [2.05, 2.94, 30.59], [1.3, 4.47, 28.45], [3.59, 3.7, 27.5], [1.3, 4.47, 25.47], [3.59, 3.7, 24.51], [2.82, 5.24, 22.37], [2.05, 2.94, 22.37], [1.3, 4.47, 20.23], [3.59, 3.71, 19.38], [5.87, 2.94, 33.74], [0.53, 2.18, 32.72], [7.4, 3.7, 30.59], [6.63, 1.41, 30.59], [5.87, 2.94, 28.45], [0.53, 2.18, 27.5], [5.88, 2.94, 25.47], [0.53, 2.18, 24.51], [7.4, 3.7, 22.37], [6.63, 1.42, 22.37], [5.88, 2.95, 20.23], [0.5, 2.15, 19.16]], "relaxed_positions_A": [[1.91, 3.82, 6.58], [3.82, 1.91, 6.58], [3.82, 3.81, 8.62], [1.91, 1.91, 8.68], [3.82, 1.91, 10.76], [1.91, 3.82, 10.76], [1.9, 1.91, 12.91], [3.82, 3.82, 12.85], [1.9, 3.81, 14.96], [3.83, 1.91, 14.98], [0.13, 0.08, 17.25], [1.98, 1.97, 16.95], [1.91, 0.0, 6.58], [3.82, 5.72, 6.58], [3.82, 7.63, 8.62], [1.91, 5.72, 8.68], [3.82, 5.72, 10.76], [1.91, 0.0, 10.76], [1.91, 5.73, 12.91], [3.81, 7.63, 12.86], [1.91, 7.64, 15.01], [3.8, 5.74, 14.98], [7.55, 3.77, 17.26], [1.87, 5.63, 16.96], [5.72, 3.82, 6.58], [0.0, 1.91, 6.58], [0.0, 3.81, 8.62], [5.72, 1.91, 8.68], [7.63, 1.91, 10.76], [5.72, 3.82, 10.76], [5.72, 1.9, 12.91], [7.63, 3.82, 12.87], [5.73, 3.84, 15.0], [7.63, 1.92, 15.02], [3.73, 7.59, 17.26], [5.66, 1.9, 16.98], [5.72, 0.0, 6.58], [0.0, 5.72, 6.58], [0.0, 7.63, 8.62], [5.72, 5.72, 8.68], [7.63, 5.72, 10.76], [5.72, 0.0, 10.76], [5.73, 5.73, 12.91], [0.0, 0.0, 12.88], [5.72, 7.64, 15.01], [7.63, 5.72, 15.01], [3.84, 3.86, 17.1], [5.71, 5.78, 16.99], [2.81, 1.4, 33.83], [5.1, 0.64, 32.81], [4.34, 2.17, 30.68], [3.58, 7.51, 30.68], [2.82, 1.4, 28.53], [5.11, 0.64, 27.58], [2.82, 1.41, 25.55], [5.11, 0.64, 24.6], [4.34, 2.17, 22.44], [3.58, 7.51, 22.43], [2.82, 1.41, 20.29], [5.1, 0.62, 19.26], [4.34, 5.98, 33.83], [6.63, 5.22, 32.81], [5.87, 6.75, 30.68], [5.1, 4.46, 30.68], [4.34, 5.98, 28.53], [6.63, 5.22, 27.58], [4.35, 5.98, 25.55], [6.64, 5.22, 24.6], [5.87, 6.74, 22.44], [5.11, 4.46, 22.44], [4.35, 5.98, 20.27], [6.7, 5.22, 19.26], [7.39, 7.51, 33.83], [2.05, 6.75, 32.81], [1.29, 0.64, 30.68], [0.52, 5.98, 30.68], [7.4, 7.51, 28.53], [2.06, 6.75, 27.58], [7.4, 7.51, 25.55], [2.06, 6.75, 24.6], [1.3, 0.65, 22.44], [0.54, 5.98, 22.44], [7.39, 7.51, 20.33], [2.01, 6.81, 19.19], [1.29, 4.46, 33.83], [3.58, 3.69, 32.81], [2.82, 5.22, 30.68], [2.05, 2.93, 30.68], [1.29, 4.46, 28.53], [3.58, 3.69, 27.58], [1.29, 4.46, 25.55], [3.58, 3.7, 24.6], [2.82, 5.23, 22.43], [2.05, 2.94, 22.44], [1.3, 4.46, 20.28], [3.59, 3.7, 19.4], [5.86, 2.93, 33.83], [0.52, 2.17, 32.81], [7.39, 3.69, 30.68], [6.63, 1.4, 30.68], [5.87, 2.93, 28.53], [0.53, 2.17, 27.58], [5.87, 2.93, 25.55], [0.53, 2.17, 24.6], [7.4, 3.69, 22.43], [6.63, 1.41, 22.44], [5.87, 2.94, 20.28], [0.49, 2.13, 19.18]], "largest_force_eV_per_A": 0.01}, "notes_on_the_results": {"warnings": ["HfSiS has few states at its Fermi level, which its faces, strain or doping can therefore move, and it's calculated without spin–orbit coupling."]}, "run_times": ["structure search with the learned potential PET-MAD and D3 (108 atoms): 111 s on 16 vCPUs (Intel Xeon).", "r²SCAN+rVV10 relaxation of a slab in our DFT code, 5 runs (48 to 108 atoms): 31 to 174 s each on 16 vCPUs (AMD EPYC, Intel Xeon).", "r²SCAN+rVV10 single point of a slab in our DFT code, 2 runs (108 atoms): 266 to 295 s each on 60 vCPUs (AMD EPYC, Intel Xeon).", "r²SCAN+rVV10 single point of a slab in our DFT code, 3 runs (48 to 60 atoms): 41 to 455 s each on 16 vCPUs (Intel Xeon)."]}